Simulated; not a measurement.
{"formula": "V2CAs2", "space_group": "R-3m", "property": "one free layer's structure and bands, and the energy to peel it off the crystal", "method": {"name": "r²SCAN+rVV10", "program": "dft", "known_error": "In our tests its exfoliation energies lay within the wide scatter of measurements for three crystals and 35% under the one measurement for a fourth, and of gapless layers only graphene has been compared, whose work function it put 0.3 eV too low."}, "notes": ["The layer's values leave out spin–orbit coupling.", "The layer was relaxed with about 14 Å of vacuum between its images, keeping its symmetry, and wasn't tested for distortions or unstable vibrations. Its cell is converged to about 0.3% by its stress, with any steps made between relaxations in fixed cells.", "The space group and the ground state are the bulk crystal's, as are the sizes of the errors in the later notes, though their warnings about the method hold for the layer too."], "caution": "Some of these results are doubtful; see the notes after them.", "structure": {"free_layer": {"layer_group_in_its_standard_setting": "p-3m1", "cell": {"a": 2.975, "b": 2.975, "gamma": 120.0}, "columns": ["element", "x", "y", "height_Å"], "atoms": [["V", 0.6667, 0.3333, -1.094], ["V", 0.3333, 0.6667, 1.094], ["C", 0.0, 0.0, 0.0], ["As", 0.3333, 0.6667, -3.023], ["As", 0.6667, 0.3333, 3.023]], "relaxed_in": "r²SCAN+rVV10"}, "bulk_crystal": {"cell": {"a": 2.975, "c": 28.969}, "sites": [["V", "6c", 0, 0, 0.371], ["C", "3a", 0, 0, 0], ["As", "6c", 0, 0, 0.2289]], "relaxed_in": "r²SCAN+rVV10", "starting_structure": "a calculated one, made by putting other elements into a structure from the Materials Project or the Crystallography Open Database and relaxing it with the learned potential PET-OMat"}}, "values": {"exfoliation_energy_meV_per_Å2": 24.1, "exfoliation_energy_meV_per_atom": 37, "exfoliation_energy_from_a_better_stacking_meV_per_Å2": 26.5, "layer_band_gap_eV": 0.0, "layer_states_at_fermi_level_per_eV_per_atom": 0.62, "layer_work_function_eV": 5.25, "layer_magnetic_order": "none", "layer_thickness_between_outermost_nuclei_Å": 6.05, "layer_strain_when_freed_percent": 0.0, "layer_spacing_in_the_crystal_Å": 9.66, "shortest_contact_between_layers_Å": 3.99}, "ground_state": {"method": "r²SCAN+rVV10", "program": "dft", "energy_above_hull_meV_per_atom": 107, "magnetic_order": "none"}, "notes_on_the_results": {"notes": ["By an estimate from runs of rigid layers, the crystal would gain 2.4 meV/Å² by sliding its layers to another stacking.", "The shortest contact between the crystal's layers is As–As, which may be partly a chemical bond, unlike those in the van der Waals crystals of our tests."]}, "run_times": {"this_property": ["r²SCAN+rVV10 single point, 8 runs (5 atoms): from 8 s (361 k-points, cell with vacuum) to 27 s (2,527 k-points) on 4 vCPUs (AMD EPYC), summing to 2.2 min.", "r²SCAN+rVV10 single point (5 atoms, 2,527 k-points): 17 s on 16 vCPUs (AMD EPYC).", "r²SCAN+rVV10 relaxation in a fixed cell, 2 runs (5 atoms, 361 k-points, cell with vacuum): 7 s (5 steps) and 7 s (4 steps) on 16 vCPUs (AMD EPYC).", "r²SCAN+rVV10 single point with band energies (5 atoms, 361 k-points, bands at 182 k-points, cell with vacuum): 7 s on 16 vCPUs (AMD EPYC).", "Together these used 19 vCPU-minutes."]}}